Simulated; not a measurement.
{"formula": "Sc2HfCo", "space_group": "Cmcm", "property": "orbital make-up of the electronic states", "method": {"name": "r²SCAN, with Löwdin's projections of the states", "program": "our DFT code", "known_error": "In our tests on 61 crystals, our DFT code and VASP agreed within 0.05 eV on a centre and 1 point on a share nine times in ten, but another choice of orbitals often changes a share by 10 to 60% of itself, and typically moves a centre by 0.1 eV, or by 0.3 for an early metal's d and 0.7 for a metal's p."}, "notes": ["Our DFT code projects the states on free atoms' orbitals, made orthogonal by Löwdin's method, and our own script averages over energy, so counts and shares are approximate.", "A shell's centre is the mean energy of the middle 80% of its filled states, over all its element's atoms, and its marks are the means around their 10% and 90% points. Its count includes its share of the bonds, so a formally empty shell has one too.", "Energies are from the Fermi level, and states are counted down to −12 eV, or −17 for Sc 3d and Hf 5d. A shell may have gaps between its marks, so its centre is a mean and needn't be a level. Weight in a distant band can pull a mark far out, and the centre too.", "Densities of states are of both spins, and are converged to about 5%, except beside narrow peaks and in dips. Those at the Fermi level are averaged over about 0.1 eV, so beside a steep edge they take in its tail.", "The rest of the states lies in shells that aren't named, such as most elements' outer s, or in no orbital, as between the atoms. Most metals' empty p shells aren't projected on, so their neighbours' counts and shares take in part of that weight.", "The d shell of Sc is wide enough to take in part of the neighbours' states, so its weight in the filled states and at the Fermi level can be too high.", "These states are calculated without spin–orbit coupling, which would split Hf 5d.", "The remaining notes are on the crystal's structure and ground state.", "r²SCAN puts the magnetic metals Cr, Fe and Co too low in energy beside many of their compounds, so one that has been made can seem unstable, most of all where that element is among its competing phases."], "caution": "The crystal's structure or ground state is in some doubt; see the notes after the results.", "values": {"filled_shells": {"Sc 3d": {"electrons_per_atom": 1.8, "centre_eV": -1.4, "lower_mark_eV": -3.0, "upper_mark_eV": -0.2}, "Hf 5d": {"electrons_per_atom": 3.2, "centre_eV": -1.57, "lower_mark_eV": -3.0, "upper_mark_eV": -0.3}, "Co 3d": {"electrons_per_atom": 7.9, "centre_eV": -1.93, "lower_mark_eV": -2.7, "upper_mark_eV": -1.0}}, "states_at_the_fermi_level_per_eV_per_atom": 0.67, "mean_states_per_eV_per_atom_in_ranges_from_the_fermi_level": {"−1.5 to 0 eV": 1.03, "−0.3 to 0 eV": 1.09, "0 to 0.3 eV": 0.73, "0 to 1.5 eV": 1.04}, "shares_at_the_fermi_level_percent": {"Sc 3d": 41, "Hf 5d": 27, "Co 3d": 14, "the rest": 19}, "states_at_the_fermi_level_per_eV_per_atom_of_its_element": {"Sc 3d": 0.55, "Hf 5d": 0.72, "Co 3d": 0.37}}, "structure": {"cell": {"a": 3.265, "b": 10.971, "c": 8.86}, "sites": [["Sc", "8f", 0, 0.1367, 0.0693], ["Hf", "4c", 0, 0.4269, 0.25], ["Co", "4c", 0, 0.7544, 0.25]], "relaxed_in": "r²SCAN", "starting_structure": "a calculated one from the Alexandria database"}, "ground_state": {"method": "r²SCAN", "program": "our DFT code", "energy_above_hull_meV_per_atom": 90, "magnetic_order": "antiferromagnetic", "kind_of_order_is_decided_in_this_method": false}, "notes_on_the_results": {"notes": ["Within 1.5 eV of the Fermi level the density of states, per eV and atom and averaged over about 0.1 eV, is highest (1.47) at the lower end of that range. Within 1.5 eV of the Fermi level it is lowest (0.64) at +0.05 eV.", "The remaining notes are on the crystal's structure and ground state.", "The magnetic order is undecided, since the lowest states are too close to rank with confidence. DFT often gives a metal weak moments that the real one lacks, so this one's may not be real."]}, "run_times": {"this_property": ["Our DFT code, r²SCAN single point with density of states (16 atoms, 176 k-points, 960-point k-mesh for the density of states, spin-polarised): 3.9 min on 16 vCPUs (AMD EPYC)."]}}